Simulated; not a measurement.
{"formula": "RbBaAg2Te4", "space_group": "I4mm", "property": "orbital make-up of the electronic states", "method": {"name": "r²SCAN+rVV10, with Löwdin's projections of the states", "program": "our DFT code", "known_error": "In our tests on 61 crystals, our DFT code and VASP agreed within 0.05 eV on a centre and 1 point on a share nine times in ten, but another choice of orbitals often changes a share by 10 to 60% of itself, and typically moves a centre by 0.1 eV, or by 0.3 for an early metal's d and 0.7 for a metal's p."}, "notes": ["Our DFT code projects the states on free atoms' orbitals, made orthogonal by Löwdin's method, and our own script averages over energy, so counts and shares are approximate.", "A shell's centre is the mean energy of the middle 80% of its filled states, over all its element's atoms, and its marks are the means around their 10% and 90% points. Its count includes its share of the bonds, so a formally empty shell has one too.", "Energies are from the Fermi level, and states are counted down to −12 eV, or −17 for Rb 4p, Ba 5p, Te 5s and Te 5p. A shell may have gaps between its marks, so its centre is a mean and needn't be a level. Weight in a distant band can pull a mark far out, and the centre too.", "Densities of states are of both spins, and are converged to about 5%, except beside narrow peaks and in dips. Those at the Fermi level are averaged over about 0.1 eV, so beside a steep edge they take in its tail.", "The empty d shell of Rb isn't projected on, though those of Ca, Sr and Ba are. So the other atoms' figures take in part of that weight, and can read up to about a fifth higher than they would beside one of those three.", "The rest of the states lies in shells that aren't named, such as most elements' outer s, or in no orbital, as between the atoms. Most metals' empty p shells aren't projected on, so their neighbours' counts and shares take in part of that weight.", "The empty d shell of Ba is projected on for the shares, and not for the counts.", "The d shell of Ba is wide enough to take in part of the neighbours' states, so its weight at the Fermi level can be too high.", "These states are calculated without spin–orbit coupling, which would split Ba 5p, Rb 4p and Te 5p."], "structure": {"cell": {"a": 4.543, "c": 24.607}, "sites": [["Rb", "2a", 0, 0, 0], ["Ag", "4b", 0, 0.5, 0.1351], ["Ba", "2a", 0, 0, 0.7635], ["Te", "2a", 0, 0, 0.2114], ["Te", "2a", 0, 0, 0.5671], ["Te", "4b", 0, 0.5, 0.3768]], "relaxed_in": "r²SCAN+rVV10", "starting_structure": "a calculated one, made by putting other elements into a structure from the Materials Project or the Crystallography Open Database and relaxing it with the learned potential PET-OMat"}, "values": {"filled_shells": {"Rb 4p": {"electrons_per_atom": 6.0, "centre_eV": -11.21, "lower_mark_eV": -11.6, "upper_mark_eV": -10.7}, "Ag 4d": {"electrons_per_atom": 9.9, "centre_eV": -4.01, "lower_mark_eV": -4.7, "upper_mark_eV": -2.5}, "Ba 5p": {"electrons_per_atom": 6.0, "centre_eV": -13.39, "lower_mark_eV": -13.6, "upper_mark_eV": -12.4}, "Te 5s": {"electrons_per_atom": 1.9, "centre_eV": -10.9, "lower_mark_eV": -12.2, "upper_mark_eV": -8.0}, "Te 5p": {"electrons_per_atom": 4.7, "centre_eV": -2.39, "lower_mark_eV": -4.7, "upper_mark_eV": -0.6}}, "states_at_the_fermi_level_per_eV_per_atom": 0.25, "mean_states_per_eV_per_atom_in_ranges_from_the_fermi_level": {"−1.5 to 0 eV": 0.66, "−0.3 to 0 eV": 0.37, "0 to 0.3 eV": 0.14, "0 to 1.5 eV": 0.11}, "shares_at_the_fermi_level_percent": {"Te 5p": 81, "Ag 4d": 11, "Ba 5d": 2, "Te 5s": 2, "the rest": 3}, "states_at_the_fermi_level_per_eV_per_atom_of_its_element": {"Ag 4d": 0.11, "Ba 5d": 0.047, "Te 5s": 0.01, "Te 5p": 0.4}}, "ground_state": {"method": "r²SCAN+rVV10", "program": "our DFT code", "energy_above_hull_meV_per_atom": 0, "magnetic_order": "none"}, "notes_on_the_results": {"notes": ["Within 1.5 eV of the Fermi level the density of states, per eV and atom and averaged over about 0.1 eV, is highest (1.00) at −0.90 eV. It stays above half of that from −2.43 to −0.58 eV, which reaches beyond those 1.5 eV. Within 1.5 eV of the Fermi level it is lowest (0.098) at +0.70 eV.", "The remaining notes are on the crystal's structure and ground state.", "Spin–orbit coupling takes the ground state's density of states at the Fermi level from 0.25 to 0.18 per eV per atom."]}, "run_times": {"this_property": ["Our DFT code, r²SCAN+rVV10 single point with density of states, 2 runs (8 atoms, 8×8×8 k-mesh, 15×15×15 k-mesh for the density of states): 60 to 80 s each on 16 vCPUs.", "Of these, the runs added for the analysis of the shells (methods run: r²SCAN+rVV10) used 21 vCPU-minutes.", "Of these, the runs added for the analysis of the Fermi level (methods run: r²SCAN+rVV10) used 16 vCPU-minutes.", "A calculation may also rest on runs that weren't added for it."]}}